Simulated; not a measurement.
{"formula": "La2CrPdAs2O2", "space_group": "P-4m2", "property": "magnetic ground state among collinear orders", "method": {"name": "r²SCAN", "program": "dft", "known_error": "On metals of V to Ni other than oxides and halides in our tests, it told rightly whether a magnet has a net moment or is an antiferromagnet in 82 of 96, made strong magnets' net moments 14% too large on average, and gave moments to 13 of 22 that have no magnetic order. Its competing phases and elements may have used any of our builds. Put on one zero, their energies agreed within 0.13 meV per atom in nine of ten, but about one magnetic run in fifty ended in another state."}, "notes": ["The moments are spins alone, and a site's is that within a sphere whose radius is about 0.4 of its atom's shortest bond.", "Plain r²SCAN's moments in the antiferromagnetic metals that we tested were about right where the measured ones are large, but 1 to 2 μB too high where those are about 2 μB or less. Plain r²SCAN also gives moments, small or large, to many metals that have no magnetic order."], "caution": "Some of these results are doubtful; see the notes after them.", "values": {"magnetic_order": "antiferromagnetic", "kind_of_order_is_decided_in_this_method": true, "net_moment_μB_per_formula_unit": 0.0, "site_moments_μB": {"Cr": [2.86, -2.86], "Pd": [0.29, -0.29], "As": [0.2, -0.2]}, "list_of_orders": [{"order": "the ground state's order (spins opposed in none of the Cr–Cr pairs at 4.12 Å and all at 8.85 Å)", "energy_meV_per_magnetic_atom": -4.5}, {"order": "spins opposed in none of the Cr–Cr pairs at 4.12 Å and half at 8.85 Å", "energy_meV_per_magnetic_atom": -2.3}, {"order": "parallel spins", "energy_meV_per_magnetic_atom": 0}, {"order": "spins opposed in 1/4 of the Cr–Cr pairs at 4.12 Å and all at 8.85 Å", "energy_meV_per_magnetic_atom": 42}, {"order": "spins opposed in all of the Cr–Cr pairs at 4.12 Å and all at 8.85 Å", "energy_meV_per_magnetic_atom": 366}]}, "structure": {"cell": {"a": 4.11, "c": 8.869}, "sites": [["La", "2g", 0, 0.5, 0.364], ["Cr", "1a", 0, 0, 0], ["Pd", "1b", 0.5, 0.5, 0], ["As", "2g", 0, 0.5, 0.8384], ["O", "1c", 0.5, 0.5, 0.5], ["O", "1d", 0, 0, 0.5]], "relaxed_in": "r²SCAN", "starting_structure": "a calculated one from the Open Quantum Materials Database"}, "ground_state": {"method": "r²SCAN", "program": "dft", "energy_above_hull_meV_per_atom": 0}, "notes_on_the_results": {"notes": ["By their coarse meshes of k-points, the list's energies can be several meV off.", "Spins are parallel out to 8.22 Å, and opposed in all of the Cr–Cr pairs at 8.87 Å and in none at 9.19 Å. The spins form alternating (001) layers, 8.9 Å apart.", "This is the lowest state found from nine collinear starts. The list's distances and energies, per Cr, are from rougher runs with fewer k-points, on the structure relaxed from parallel spins. With the two compared states relaxed and with the full k-points, this state lies 4.6 meV per Cr below parallel spins. The list leaves out further states, from +108 up."]}}